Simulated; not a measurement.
{"material": "Ca on GaN(000-1)", "family": "contacts to nitride semiconductors", "design": {"semiconductor": "GaN", "face": "(000-1)", "contact": "Ca"}, "name": "Ca on GaN(000-1)", "semiconductor": "GaN", "semiconductor_face": "(000-1)", "contact": "Ca", "contact_structure": "fcc", "contact_space_group": "Fm-3m", "spin": "none, so any magnetic order is left out", "terminating_element": null, "segregated_element": null, "method": "Periodic cells of alternating semiconductor and contact, each with two interfaces and its own orientation of the contact, which takes the strain. The learned potential PET-MAD chose each cell's endings and arrangement. Our DFT code then relaxed all but the semiconductor's middle in r²SCAN (PAW, 480 eV). A barrier joins r²SCAN's Fermi level to the bulk's HSE06 band edges through the electrostatic potential in that middle, with spin–orbit coupling in the valence edge. It is the named face's, and the interface energy is the mean of that face's and the opposite one's. The interface energy is against the bulk semiconductor and the strained contact, whose strain energy is the learned potential's, at the chemical potentials given, which are in the middle of any range that is left free, and against the pure element for any added atoms. That with no reservoir has each cell at the potentials that favour it least, of those that the two crystals allow. A relaxation has settled once its forces are under 0.12 eV/Å and the next step promises under 0.03 eV, or once they are under 0.35 eV/Å and two steps have gained under 0.03 eV.", "check_against_measurements": {"summary": "This method failed its comparison with measurements on such contacts. Against published electron barriers of 13 contacts on GaN and AlN, it was 1.16 eV off (root mean square), though studies of n-type and p-type layers differ by more than that among themselves. Within one study, the difference between two contacts was 1.00 eV off, which is worse than the 0.42 eV of predicting none. AlGaN₂, BN, most compounds and interface energies are unchecked. That comparison came before the search was made to favour stoichiometric faces, and a rerun of most of its cases was still worse than predicting none. The calculated gaps of GaN and AlN are 3.15 and 5.61 eV, against a measured 3.43 (Liu et al., MRS Proceedings) and 6.02 (Physical Review B 82, 075208, 2010). So these values are this method's, and aren't known to be a real contact's.", "properties": {}}, "notes": ["on this polar face the barrier is rough, as the potential's slope in the semiconductor's middle is followed in a straight line to the face", "every interface is clean and at 0 K; the search lets the outer 3 to 4 Å of each crystal mix, which for a reactive metal can take up most or all of the contact, as that may be only 11 Å thick", "the search is short and can miss the lowest arrangement, and the barriers have no image lowering or band bending", "the k-mesh is shifted to leave out the zone's centre, so states at a band's very edge aren't sampled; a negative barrier means that the Fermi level lies in the band, and its size is rough", "VASP supplied the band edges' small steps from the k-mesh to the true extrema, and the spin–orbit shift", "in choosing the cells, any more or less N than a stoichiometric face has was priced at whichever end of the semiconductor's range of chemical potentials favours it least", "the search could add or remove outer atoms, so the element that meets the contact needn't be the one that usually ends this face"], "caution": "Some of these results are doubtful; see the notes after them.", "electron_barrier_eV": 0.69, "hole_barrier_eV": 2.46, "hse06_band_gap_eV": 3.15, "interface_energy_J_per_m2": -0.44, "interface_energy_with_no_reservoir_J_per_m2": -0.06, "values_are": "means over the cells", "cells_without_a_result": 0, "barrier_standard_error_eV": 0.54, "barrier_standard_error_is": "from these cells' scatter", "chemical_potentials_against_the_elements_eV": {"Ga": -0.65, "N": -0.65, "Ca": 0.0}, "cells": [{"contact_face": "(111)", "contact_strains_percent": [-6.5, -6.5], "area_angstrom2": 35.2, "formula": "Ca14Ga29N31", "electron_barrier_eV": 1.22, "hole_barrier_eV": 1.93, "interface_energy_J_per_m2": -0.52, "rough_electron_barrier_at_the_opposite_face_eV": 0.63, "depth_of_the_deepest_atom_whose_bonding_differs_from_the_bulks_angstrom": 5.2, "k_mesh": [6, 6, 1], "largest_force_eV_per_angstrom": 0.119, "relaxation_settled": true, "thickest_mixed_layer_angstrom": 3.8, "contact_atoms": 14, "contact_atoms_over_3.6_angstrom_from_the_semiconductors": 3, "structure_from_the_learned_potential": {"lattice_angstrom": [[6.377, 0.0, 0.0], [3.188, 5.523, 0.0], [-2.843, -3.149, 33.931]], "species": ["N", "Ca", "Ca", "Ca", "N", "N", "N", "N", "Ga", "Ga", "Ga", "Ga", "Ga", "Ga", "Ga", "N", "N", "N", "N", "Ga", "Ga", "Ga", "Ga", "N", "N", "N", "N", "Ga", "Ga", "Ga", "Ga", "N", "N", "N", "N", "Ga", "Ga", "Ga", "Ga", "N", "N", "N", "N", "Ga", "Ga", "Ga", "Ga", "N", "N", "N", "N", "Ga", "Ga", "Ga", "Ga", "N", "N", "N", "N", "Ca", "Ca", "Ga", "Ga", "N", "N", "Ca", "Ca", "Ca", "Ca", "Ca", "Ca", "Ca", "Ca", "Ca"], "cartesian_positions_angstrom": [[1.332, 0.803, -12.508], [-0.194, -0.127, -10.798], [2.899, 1.687, -10.817], [6.56, 3.698, -8.67], [2.32, 3.496, -9.682], [3.183, 0.168, -7.518], [-0.0, 0.112, -7.486], [4.738, 2.824, -7.465], [3.281, 3.793, -8.108], [4.766, 1.056, -8.23], [1.625, 1.234, -7.525], [-0.031, 0.0, -5.475], [1.589, 2.76, -5.521], [3.224, -0.01, -5.541], [4.782, 2.782, -5.547], [4.778, 0.941, -4.874], [6.384, 3.684, -4.893], [1.601, 0.89, -4.871], [3.175, 3.68, -4.883], [4.783, 0.92, -2.917], [6.377, 3.682, -2.917], [1.594, 0.92, -2.917], [3.188, 3.682, -2.917], [0.0, 0.0, -2.277], [1.594, 2.761, -2.277], [3.188, 0.0, -2.277], [4.783, 2.761, -2.277], [0.0, 0.0, -0.32], [1.594, 2.761, -0.32], [3.188, 0.0, -0.32], [4.783, 2.761, -0.32], [4.783, 0.92, 0.32], [6.377, 3.682, 0.32], [1.594, 0.92, 0.32], [3.188, 3.682, 0.32], [4.783, 0.92, 2.277], [6.377, 3.682, 2.277], [1.594, 0.92, 2.277], [3.188, 3.682, 2.277], [0.0, 0.0, 2.917], [1.594, 2.761, 2.917], [3.188, 0.0, 2.917], [4.783, 2.761, 2.917], [0.009, 0.0, 4.861], [1.594, 2.762, 4.87], [3.179, -0.012, 4.869], [4.791, 2.775, 4.867], [4.779, 0.922, 5.463], [6.385, 3.678, 5.538], [1.594, 0.923, 5.519], [3.19, 3.685, 5.502], [6.39, 3.667, 7.52], [3.188, 3.684, 7.448], [4.779, 0.923, 7.37], [1.588, 0.928, 7.476], [4.774, 2.749, 8.168], [7.999, 2.765, 8.142], [6.364, 5.519, 8.19], [3.154, 5.535, 8.171], [7.743, 6.402, 10.036], [4.636, 4.635, 9.799], [1.994, 2.643, 10.116], [6.297, 2.885, 11.418], [5.542, 4.489, 12.151], [8.677, 6.828, 12.244], [4.48, 2.933, 13.541], [7.619, 4.995, 13.184], [4.498, 6.365, 12.929], [5.148, 4.686, 17.032], [8.242, 6.448, 17.028], [1.89, 2.788, 16.354], [6.932, 5.091, 20.967], [7.064, 1.709, 19.922], [3.474, 3.3, 19.948]]}, "structure_relaxed_in_r2scan": {"lattice_angstrom": [[6.377, 0.0, 0.0], [3.188, 5.523, 0.0], [-2.788, -3.149, 33.935]], "species": ["N", "Ca", "Ca", "Ca", "N", "N", "N", "N", "Ga", "Ga", "Ga", "Ga", "Ga", "Ga", "Ga", "N", "N", "N", "N", "Ga", "Ga", "Ga", "Ga", "N", "N", "N", "N", "Ga", "Ga", "Ga", "Ga", "N", "N", "N", "N", "Ga", "Ga", "Ga", "Ga", "N", "N", "N", "N", "Ga", "Ga", "Ga", "Ga", "N", "N", "N", "N", "Ga", "Ga", "Ga", "Ga", "N", "N", "N", "N", "Ca", "Ca", "Ga", "Ga", "N", "N", "Ca", "Ca", "Ca", "Ca", "Ca", "Ca", "Ca", "Ca", "Ca"], "cartesian_positions_angstrom": [[1.274, 0.832, -12.49], [-0.286, -0.186, -10.88], [2.861, 1.685, -10.854], [6.563, 3.699, -8.655], [2.31, 3.479, -9.664], [3.19, 0.165, -7.513], [0.001, 0.107, -7.468], [4.739, 2.826, -7.465], [3.304, 3.802, -8.125], [4.773, 1.067, -8.294], [1.628, 1.219, -7.492], [-0.03, 0.001, -5.484], [1.586, 2.759, -5.504], [3.239, -0.006, -5.549], [4.785, 2.78, -5.563], [4.786, 0.946, -4.866], [6.386, 3.688, -4.886], [1.606, 0.888, -4.867], [3.178, 3.682, -4.878], [4.783, 0.92, -2.917], [6.377, 3.682, -2.917], [1.594, 0.92, -2.917], [3.188, 3.682, -2.917], [0.0, 0.0, -2.277], [1.594, 2.761, -2.277], [3.188, 0.0, -2.277], [4.783, 2.761, -2.277], [0.0, 0.0, -0.32], [1.594, 2.761, -0.32], [3.188, 0.0, -0.32], [4.783, 2.761, -0.32], [4.783, 0.92, 0.32], [6.377, 3.682, 0.32], [1.594, 0.92, 0.32], [3.188, 3.682, 0.32], [4.783, 0.92, 2.277], [6.377, 3.682, 2.277], [1.594, 0.92, 2.277], [3.188, 3.682, 2.277], [0.0, 0.0, 2.917], [1.594, 2.761, 2.917], [3.188, 0.0, 2.917], [4.783, 2.761, 2.917], [0.008, -0.006, 4.866], [1.596, 2.76, 4.876], [3.184, -0.016, 4.875], [4.79, 2.769, 4.872], [4.784, 0.917, 5.47], [6.384, 3.672, 5.529], [1.596, 0.916, 5.508], [3.192, 3.68, 5.506], [6.387, 3.656, 7.518], [3.194, 3.676, 7.466], [4.782, 0.917, 7.389], [1.596, 0.908, 7.463], [4.774, 2.745, 8.18], [7.996, 2.75, 8.116], [6.381, 5.507, 8.166], [3.165, 5.526, 8.18], [7.803, 6.413, 10.085], [4.709, 4.669, 9.804], [1.911, 2.43, 10.045], [6.345, 2.968, 11.414], [5.638, 4.551, 12.202], [8.746, 6.908, 12.285], [4.642, 3.008, 13.633], [7.682, 5.112, 13.278], [4.615, 6.443, 12.866], [5.029, 4.785, 17.008], [8.087, 6.491, 17.109], [1.773, 2.838, 16.3], [6.942, 5.108, 20.897], [7.07, 1.774, 19.891], [3.443, 3.364, 19.934]]}}, {"contact_face": "(100)", "contact_strains_percent": [-0.8, -4.6], "area_angstrom2": 44.0, "formula": "Ca17Ga40N44", "electron_barrier_eV": 0.15, "hole_barrier_eV": 3.0, "interface_energy_J_per_m2": -0.37, "rough_electron_barrier_at_the_opposite_face_eV": 0.58, "depth_of_the_deepest_atom_whose_bonding_differs_from_the_bulks_angstrom": 5.5, "k_mesh": [6, 4, 1], "largest_force_eV_per_angstrom": 0.314, "relaxation_settled": true, "thickest_mixed_layer_angstrom": 2.4, "contact_atoms": 17, "contact_atoms_over_3.6_angstrom_from_the_semiconductors": 4, "structure_from_the_learned_potential": {"lattice_angstrom": [[4.783, 2.761, 0.0], [-6.377, 5.523, 0.0], [1.829, 0.02, 35.002]], "species": ["Ca", "Ca", "Ca", "N", "N", "Ca", "Ca", "Ca", "N", "Ca", "Ga", "Ga", "N", "N", "N", "Ga", "N", "N", "Ga", "Ga", "Ga", "Ga", "Ga", "Ga", "Ga", "N", "N", "N", "N", "N", "Ga", "Ga", "Ga", "Ga", "Ga", "N", "N", "N", "N", "N", "Ga", "Ga", "Ga", "Ga", "Ga", "N", "N", "N", "N", "N", "Ga", "Ga", "Ga", "Ga", "Ga", "N", "N", "N", "N", "N", "Ga", "Ga", "Ga", "Ga", "Ga", "N", "N", "N", "N", "N", "Ga", "Ga", "Ga", "Ga", "Ga", "N", "N", "N", "N", "N", "Ga", "Ga", "Ga", "Ga", "Ga", "N", "N", "N", "N", "N", "Ca", "Ca", "Ca", "Ca", "N", "Ca", "Ca", "Ca", "Ca", "Ca", "Ca"], "cartesian_positions_angstrom": [[-1.662, 2.33, -13.662], [2.011, 1.437, -13.796], [-0.602, 6.019, -13.348], [-1.416, 2.496, -11.462], [2.206, 1.406, -11.637], [-3.003, 4.632, -11.43], [0.675, 3.564, -11.128], [4.138, 3.047, -10.981], [-0.216, 5.851, -11.136], [2.442, 5.521, -9.155], [2.171, 1.164, -9.732], [-0.899, 6.083, -9.315], [-2.725, 5.385, -9.261], [-0.803, 8.187, -8.986], [2.274, 3.029, -9.059], [4.061, 3.25, -7.817], [-0.831, 2.462, -7.491], [0.339, 5.521, -7.735], [0.859, 3.412, -7.687], [-3.92, 4.91, -7.773], [-3.232, 5.492, -5.527], [-1.502, 2.727, -5.605], [0.026, 5.534, -5.658], [-0.066, -0.039, -5.524], [1.606, 2.792, -5.443], [-4.825, 6.448, -4.857], [-3.146, 3.622, -4.918], [-1.592, 6.398, -4.918], [3.187, 3.701, -4.808], [-0.016, 3.736, -4.858], [-4.783, 6.443, -2.917], [-3.188, 3.682, -2.917], [-1.594, 6.443, -2.917], [3.188, 3.682, -2.917], [0.0, 3.682, -2.917], [-3.188, 5.522, -2.277], [-1.594, 2.761, -2.277], [0.0, 5.522, -2.277], [0.0, 0.0, -2.277], [1.594, 2.761, -2.277], [-3.188, 5.522, -0.32], [-1.594, 2.761, -0.32], [0.0, 5.522, -0.32], [0.0, 0.0, -0.32], [1.594, 2.761, -0.32], [-4.783, 6.443, 0.32], [-3.188, 3.682, 0.32], [-1.594, 6.443, 0.32], [3.188, 3.682, 0.32], [0.0, 3.682, 0.32], [-4.783, 6.443, 2.277], [-3.188, 3.682, 2.277], [-1.594, 6.443, 2.277], [3.188, 3.682, 2.277], [0.0, 3.682, 2.277], [-3.188, 5.522, 2.917], [-1.594, 2.761, 2.917], [0.0, 5.522, 2.917], [0.0, 0.0, 2.917], [1.594, 2.761, 2.917], [-3.187, 5.525, 4.857], [-1.594, 2.764, 4.857], [0.001, 5.527, 4.857], [-0.0, 0.004, 4.856], [1.594, 2.764, 4.86], [-4.782, 6.441, 5.514], [-3.187, 3.684, 5.516], [-1.595, 6.447, 5.514], [3.189, 3.685, 5.517], [-0.003, 3.687, 5.514], [-1.595, 6.455, 7.444], [-0.006, 3.692, 7.445], [-4.784, 6.436, 7.445], [-3.181, 3.683, 7.446], [3.186, 3.685, 7.451], [1.584, 2.757, 8.084], [-0.001, 5.542, 8.11], [-3.178, 5.521, 8.113], [-1.593, 2.764, 8.121], [4.779, 2.764, 8.123], [1.547, 2.728, 9.993], [-0.008, 5.562, 10.023], [-3.167, 5.512, 10.027], [-1.541, 2.751, 10.044], [-0.012, 0.045, 10.049], [3.146, 3.659, 10.759], [0.009, 3.725, 10.757], [-4.76, 6.434, 10.764], [-3.178, 3.677, 10.851], [-1.598, 6.46, 10.858], [1.63, 4.512, 12.285], [3.11, 1.838, 12.45], [-4.872, 4.833, 12.54], [-1.566, 4.552, 12.575], [-3.173, 5.442, 13.908], [0.187, 2.208, 15.407], [-3.483, 3.626, 15.47], [-2.489, 6.746, 15.656], [-4.906, 5.56, 18.518], [-1.128, 4.612, 18.582], [2.524, 3.775, 18.354]]}, "structure_relaxed_in_r2scan": {"lattice_angstrom": [[4.783, 2.761, 0.0], [-6.377, 5.523, 0.0], [1.748, -0.009, 34.952]], "species": ["Ca", "Ca", "Ca", "N", "N", "Ca", "Ca", "Ca", "N", "Ca", "Ga", "Ga", "N", "N", "N", "Ga", "N", "N", "Ga", "Ga", "Ga", "Ga", "Ga", "Ga", "Ga", "N", "N", "N", "N", "N", "Ga", "Ga", "Ga", "Ga", "Ga", "N", "N", "N", "N", "N", "Ga", "Ga", "Ga", "Ga", "Ga", "N", "N", "N", "N", "N", "Ga", "Ga", "Ga", "Ga", "Ga", "N", "N", "N", "N", "N", "Ga", "Ga", "Ga", "Ga", "Ga", "N", "N", "N", "N", "N", "Ga", "Ga", "Ga", "Ga", "Ga", "N", "N", "N", "N", "N", "Ga", "Ga", "Ga", "Ga", "Ga", "N", "N", "N", "N", "N", "Ca", "Ca", "Ca", "Ca", "N", "Ca", "Ca", "Ca", "Ca", "Ca", "Ca"], "cartesian_positions_angstrom": [[-1.612, 2.436, -13.624], [2.083, 1.547, -13.766], [-0.564, 6.143, -13.393], [-1.413, 2.591, -11.377], [2.184, 1.583, -11.582], [-2.993, 4.737, -11.44], [0.701, 3.684, -11.263], [4.237, 3.147, -11.083], [-0.201, 5.979, -11.135], [2.454, 5.594, -9.18], [2.161, 1.298, -9.729], [-0.927, 6.206, -9.376], [-2.742, 5.492, -9.254], [-0.8, 8.271, -8.988], [2.22, 3.112, -8.868], [4.086, 3.313, -7.84], [-0.812, 2.529, -7.454], [0.315, 5.584, -7.715], [0.637, 3.628, -7.909], [-3.939, 5.014, -7.816], [-3.229, 5.493, -5.567], [-1.516, 2.752, -5.615], [0.029, 5.574, -5.674], [-0.08, -0.06, -5.596], [1.59, 2.756, -5.233], [-4.839, 6.429, -4.852], [-3.144, 3.636, -4.898], [-1.599, 6.398, -4.902], [3.172, 3.707, -4.827], [0.002, 3.742, -4.878], [-4.783, 6.443, -2.917], [-3.188, 3.682, -2.917], [-1.594, 6.443, -2.917], [3.188, 3.682, -2.917], [0.0, 3.682, -2.917], [-3.188, 5.522, -2.277], [-1.594, 2.761, -2.277], [0.0, 5.522, -2.277], [0.0, 0.0, -2.277], [1.594, 2.761, -2.277], [-3.188, 5.522, -0.32], [-1.594, 2.761, -0.32], [0.0, 5.522, -0.32], [0.0, 0.0, -0.32], [1.594, 2.761, -0.32], [-4.783, 6.443, 0.32], [-3.188, 3.682, 0.32], [-1.594, 6.443, 0.32], [3.188, 3.682, 0.32], [0.0, 3.682, 0.32], [-4.783, 6.443, 2.277], [-3.188, 3.682, 2.277], [-1.594, 6.443, 2.277], [3.188, 3.682, 2.277], [0.0, 3.682, 2.277], [-3.188, 5.522, 2.917], [-1.594, 2.761, 2.917], [0.0, 5.522, 2.917], [0.0, 0.0, 2.917], [1.594, 2.761, 2.917], [-3.186, 5.52, 4.871], [-1.592, 2.759, 4.872], [0.001, 5.523, 4.871], [0.0, -0.0, 4.871], [1.595, 2.76, 4.876], [-4.78, 6.438, 5.507], [-3.186, 3.679, 5.509], [-1.593, 6.444, 5.507], [3.19, 3.681, 5.511], [-0.001, 3.684, 5.508], [-1.59, 6.45, 7.461], [-0.005, 3.688, 7.464], [-4.78, 6.431, 7.463], [-3.178, 3.678, 7.464], [3.188, 3.679, 7.471], [1.585, 2.752, 8.072], [0.002, 5.537, 8.101], [-3.174, 5.516, 8.097], [-1.59, 2.758, 8.108], [4.783, 2.76, 8.109], [1.547, 2.723, 10.016], [-0.003, 5.556, 10.054], [-3.161, 5.502, 10.048], [-1.547, 2.747, 10.07], [-0.012, 0.033, 10.072], [3.14, 3.65, 10.731], [0.008, 3.722, 10.74], [-4.753, 6.418, 10.735], [-3.163, 3.671, 10.813], [-1.598, 6.461, 10.828], [1.637, 4.508, 12.357], [3.097, 1.826, 12.483], [-4.886, 4.822, 12.605], [-1.562, 4.54, 12.644], [-3.167, 5.491, 13.904], [0.165, 2.279, 15.502], [-3.554, 3.671, 15.49], [-2.546, 6.788, 15.681], [-4.885, 5.602, 18.457], [-1.181, 4.654, 18.478], [2.482, 3.811, 18.311]]}}], "notes_on_the_results": {"notes": ["in cells 1 and 2 one or more of the contact's atoms have at least four N neighbours, as in their nitride, which the mixed layer's thickness can miss; the barrier is that of this reacted interface", "in cell 2 the two interfaces together hold much more N than the semiconductor's formula gives, as the search could add and remove atoms; a real contact with less N to draw on could have another barrier", "at electron barriers under 0.29 eV the Fermi level is inside r²SCAN's own conduction band, whose electrons may hold the barrier up", "in all of its cells the two crystals have mixed, so the interface isn't abrupt: the barrier there is that of the mixed layer found, and not of the contact's own crystal and face, and the interface energy includes the heat of that reaction, as far as this thin cell and short search let it go", "the search could add or remove atoms at the chemical potentials given, as if from a reservoir, and the interface energy includes what that gained; had the two crystals been their only source, with pure elements left over, the same cells would give −0.06 J/m², or less if those elements reacted in turn"]}, "run_times": ["structure search with the learned potential PET-MAD, 2 runs (74 to 101 atoms): 328 to 475 s each on 16 vCPUs (AMD EPYC, Intel Xeon).", "r²SCAN relaxation in our DFT code, 2 runs (74 to 101 atoms): 122 to 264 s each on 16 vCPUs (AMD EPYC, Intel Xeon).", "r²SCAN single point in our DFT code (74 atoms): 220 s on 16 vCPUs (AMD EPYC).", "r²SCAN single point in our DFT code (101 atoms): 102 s on 16 vCPUs (AMD EPYC)."]}